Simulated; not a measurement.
{"formula": "Cs3Tl3CaCl8", "space_group": "R-3m", "property": "spin–orbit splittings at the band edges", "method": {"name": "r²SCAN with spin–orbit coupling", "program": "dft", "known_error": "In our tests on 11 semiconductors with no atom heavier than tellurium, r²SCAN's split-off energies were typically 5% under the measured ones (in Carrier and Wei, arXiv:cond-mat/0403409), while its gaps are usually too narrow, and its spin splittings have had only one test against measurement (Sakano et al., arXiv:1205.3005)."}, "notes": ["The bands, and so the gap, were made self-consistent with spin–orbit coupling, with no atom moved.", "The crystal has an inversion, which with time reversal keeps every level twofold, so no band's spins are split.", "The ground state's gap with the coupling is from another run, whose band edges were sought in another way.", "Coordinates of k are in the reciprocal axes of the conventional cell.", "The remaining notes are on the crystal's structure and ground state.", "Without spin–orbit coupling, the gap in r²SCAN+rVV10 of a halide of Tl or Pb is typically about 10% too narrow.", "With spin–orbit coupling a gap in r²SCAN+rVV10 is usually too narrow, so it needn't be nearer the real one than the gap without."], "values": {"r²SCAN_gap_without_the_coupling_eV": 4.19, "r²SCAN_gap_with_the_coupling_eV": 3.98, "valence_top_at": "zone-boundary point k = (0.5, 0, 0.5)", "conduction_bottom_at": "zone-boundary point k = (0, 0, 1.5)", "valence_spin_splitting_meV": 0, "valence_spin_splitting_coefficient_α_eV_Å": 0, "conduction_spin_splitting_meV": 0, "conduction_spin_splitting_coefficient_α_eV_Å": 0}, "structure": {"cell": {"a": 9.07, "c": 23.767}, "sites": [["Cs", "9d", 0.5, 0, 0.5], ["Tl", "9e", 0.5, 0, 0], ["Ca", "3a", 0, 0, 0], ["Cl", "6c", 0, 0, 0.2574], ["Cl", "18h", 0.1441, 0.8559, 0.0662]], "relaxed_in": "r²SCAN+rVV10", "starting_structure": "a calculated one from the Alexandria database"}, "ground_state": {"method": "r²SCAN+rVV10", "program": "dft", "energy_above_hull_meV_per_atom": 62, "magnetic_order": "none"}, "notes_on_the_results": {"notes": ["Without the coupling, the valence edge at the zone-boundary point k = (0.5, 0, 0.5) has three levels within 203 meV. With it, the second pair of levels there lies 53 meV lower than the first, and the third 204 meV lower. The closest fit to one threefold level has a split-off energy of 6.7 meV. That doesn't count as a value, since unrelated levels can fit so small an energy by chance.", "Without the coupling, the conduction edge isn't a threefold level that lies clear of the other bands, so it gets no split-off energy."]}, "run_times": {"this_property": ["r²SCAN single point, 2 runs (15 atoms): 12 s (16 k-points) and 21 s (4×4×4 k-mesh) on 4 vCPUs (Intel Xeon).", "r²SCAN single point with band energies (15 atoms, 16 k-points, bands at 28 k-points): 14 s on 16 vCPUs (Intel Xeon).", "r²SCAN single point with band energies (15 atoms, 16 k-points, bands at 19 k-points): 25 s on 4 vCPUs (Intel Xeon).", "r²SCAN+SOC single point with band energies (15 atoms, 16 k-points, with a search for the band edges over many further k-points): 18 s on 16 vCPUs (Intel Xeon).", "Together these used 12 vCPU-minutes."]}}